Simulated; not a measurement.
{"formula": "RbBH4", "space_group": "F-43m", "property": "relaxed structure and ground state", "method": {"name": "optB88-vdW", "program": "VASP 6.6.1", "in_general": "The crystal is relaxed with density functional theory in VASP, a plane-wave PAW code, using optB88-vdW, a nonlocal van der Waals functional, with spin. DFT starts from a learned potential's guess (PET-MAD or PET-OMat) where that lies near the starting structure, and from the starting structure too where the guess goes far. A few collinear magnetic orders are tried wherever a moment survives, and the relaxation keeps the starting symmetry unless such an order lowers it. All this is at 0 K, for perfectly ordered crystals, without zero-point energy, spin–orbit coupling or a Hubbard U. VASP gives the energies, forces and stresses, and our own optimiser moves the atoms and the cell, with the stress corrected for the finite cutoff.", "caveats": ["At room temperature it is cubic, with its BH₄ ions oriented at random. This is an ordered cubic model, in which they all have the same orientation."]}, "structure": {"cell": {"a": 6.883}, "sites": [["Rb", "4a", 0, 0, 0], ["B", "4b", 0.5, 0.5, 0.5], ["H", "16e", 0.3969, 0.3969, 0.3969]], "relaxed_in": "optB88-vdW", "starting_structure": "a calculated one from the Materials Project", "before_relaxation": {"space_group": "F-43m", "cell": {"a": 6.906}, "sites": [["Rb", "4a", 0, 0, 0], ["B", "4b", 0.5, 0.5, 0.5], ["H", "16e", 0.3976, 0.3976, 0.3976]]}}, "values": {"volume_Å3_per_atom": 13.59, "density_g_per_cm3": 2.04, "formation_energy_eV_per_atom": -0.453, "band_gap_eV": 5.96, "least_direct_gap_eV": 6.06, "magnetic_order": "none"}, "notes_on_the_results": {"notes": ["Relaxed RbBH₄: space group F-43m, 6 atoms in the primitive cell, 13.59 Å³ per atom, 2.04 g/cm³", "Neighbours: Rb has 12 H at 2.91 Å. B has 4 H at 1.23 Å. H has 1 B at 1.23 Å and 3 Rb at 2.91 Å.", "Formation energy: −0.453 eV per atom, from bcc Rb (space group Im-3m), α-rhombohedral B (space group R-3m) and H₂ molecules.", "Magnetism: no moments survive from a start with parallel spins.", "Band gap (optB88-vdW): 5.96 eV, indirect, from Γ to X. The least direct gap is 6.06 eV, at X."]}, "run_times": {"this_calculation": ["The learned potential PET-MAD, first guess at the structure, which DFT may not use (6 atoms): 17 s on 4 vCPUs (Intel Xeon).", "VASP, optB88-vdW single point, 2 runs (6 atoms): 14 s (4×4×4 k-mesh, spin-polarised, light settings) and 20 s (6×6×6 k-mesh) on 16 vCPUs (Intel Xeon).", "The learned potential PET-OMat, finite-difference Hessian to precondition DFT's relaxation (6 atoms): 11 s on 4 vCPUs (Intel Xeon).", "VASP, optB88-vdW relaxation (6 atoms, 4×4×4 k-mesh, 4 steps): 37 s on 16 vCPUs (Intel Xeon).", "VASP, optB88-vdW single point with band energies (6 atoms, 5×5×5 k-mesh, bands at 65 k-points): 29 s on 16 vCPUs (Intel Xeon).", "Together these used 29 vCPU-minutes."]}}